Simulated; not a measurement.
{"material": "amorphous Si₀.₈Y₀.₂O₁.₃₈N₀.₃₅ on GaN", "family": "amorphous insulators on GaN and silicon carbide", "design": {"channel": "GaN", "host": "Si", "guest": "Y", "share": 0.2, "nitrogen": 0.2}, "what": "one periodic stack of amorphous Si₀.₈Y₀.₂O₁.₃₈N₀.₃₅ and GaN(0001), with two interfaces", "formula": "Ga120Y9H18N137O69Si36", "method": "Quenched from the melt with the learned potential PET-MAD, and partly relaxed in r²SCAN with the channel's inner planes held. The barriers use this stack's line-up, HSE06 edges for the channel, and dielectric-dependent PBE0 edges for the vibrating glass. The channel is two mirrored halves, whose backs are capped with hydrogen and face each other across a gap.", "check_against_measurements": {"summary": "Barriers for holes were compared with 18 photoemission values from three groups, mostly of simple oxides on GaN. A change of insulator within one group's values was 0.63 eV off, against 1.03 eV for predicting no change, but among the metal oxides alone it was hardly better than predicting no change. Barriers for electrons failed the same check (1.6 eV off, no better than no change), and oxynitrides, the interface's own dipole and the other properties are unchecked.", "properties": {"barrier for holes": {"bar": "missed, with an error in a change of 0.63 eV, where 0.5 was allowed and predicting no change gives 1.03", "least_change_taken_as_resolved": "0.65 eV"}}, "failed": {"barrier for electrons": "an error in a change of 1.63 eV, against a bar of 0.50 and 1.60 for predicting no change"}}, "known_limit": "Against 12 measured cases on GaN and SiC, ten of this method's conduction edges were within about 0.8 eV, as often high as low. MgO's was about 3 eV too low, and that of an oxide of Al and Ti 1.5 eV too high. So a change in the barrier for electrons between insulators was no better than predicting none.", "caveats": ["By our own rule, a cell is partly crystallised if its cations' strongest Bragg peak is over half a perfect crystal's. Glassy ones have 0.15 to 0.4 of it, and some lie between.", "The hybrid's gaps of these glasses can miss those of real films by about 2 eV either way. Silica's is 9.9 eV against a measured 8.9 (Afanas'ev and Stesmans, 2000), and MgO's barriers on GaN are 2.3 eV for holes and 0.1 for electrons, against a measured 1.2 and 2.8 (Supardan and colleagues, 2019)."], "against_photoemission": "This very pair wasn't compared. In the check's SiO₂ on GaN, the barrier for holes is within 0.1 eV of the median of 2 series of measurements (whose values span 1.2 eV). Nitrogen moves the valence edge, and this design may miss by another amount.", "quench_ps": 13.8, "partly_crystallised": false, "strongest_bragg_peak_of_the_cations": 0.253, "barriers_ev": {"electrons": 2.738, "holes": 0.88}, "r2scan_gap_at_one_k_point_ev": 1.191, "largest_force_left_ev_angstrom": 0.079, "structure_from_learned_potential": {"lattice_angstrom": [[9.567, 5.524, 0.0], [-9.567, 5.524, 0.0], [0.0, 0.0, 48.202]], "sites_fractional": [["Ga", 0.0174, 0.5026, 0.5835], ["Ga", 0.1705, 0.8324, 0.5798], ["Ga", 0.0007, 0.9906, 0.5789], ["Ga", 0.1745, 0.3242, 0.5856], ["Ga", 0.3428, 0.6691, 0.5808], ["Ga", 0.3442, 0.1874, 0.5819], ["Ga", 0.4924, 0.4822, 0.5822], ["Ga", 0.671, 0.8238, 0.5809], ["Ga", 0.4981, 0.0022, 0.5804], ["Ga", 0.6703, 0.3313, 0.5795], ["Ga", 0.8302, 0.6473, 0.5834], ["Ga", 0.8347, 0.1621, 0.5852], ["N", 0.1762, 0.6706, 0.5677], ["N", 0.3335, 0.0054, 0.5688], ["N", 0.1654, 0.158, 0.5675], ["N", 0.3313, 0.4994, 0.5687], ["N", 0.5095, 0.8379, 0.5691], ["N", 0.511, 0.3324, 0.5645], ["N", 0.6644, 0.6539, 0.5694], ["N", 0.8339, 0.9962, 0.569], ["N", 0.6714, 0.1623, 0.5696], ["N", 0.8463, 0.4949, 0.569], ["N", 0.9972, 0.8207, 0.5693], ["N", 0.0036, 0.3284, 0.5715], ["Ga", 0.1674, 0.6663, 0.5276], ["Ga", 0.3333, 0.0019, 0.5281], ["Ga", 0.1673, 0.1669, 0.5279], ["Ga", 0.3324, 0.499, 0.5286], ["Ga", 0.5011, 0.8337, 0.528], ["Ga", 0.5006, 0.3332, 0.5263], ["Ga", 0.6657, 0.6635, 0.5285], ["Ga", 0.833, 0.0006, 0.5282], ["Ga", 0.6682, 0.1665, 0.5284], ["Ga", 0.8356, 0.4997, 0.5284], ["Ga", 0.9992, 0.8311, 0.528], ["Ga", 0.001, 0.3325, 0.5299], ["N", 0.0, 0.5, 0.5149], ["N", 0.1667, 0.8333, 0.5149], ["N", 0.0, 0.0, 0.5149], ["N", 0.1667, 0.3333, 0.5149], ["N", 0.3333, 0.6667, 0.5149], ["N", 0.3333, 0.1667, 0.5149], ["N", 0.5, 0.5, 0.5149], ["N", 0.6667, 0.8333, 0.5149], ["N", 0.5, 0.0, 0.5149], ["N", 0.6667, 0.3333, 0.5149], ["N", 0.8333, 0.6667, 0.5149], ["N", 0.8333, 0.1667, 0.5149], ["Ga", 0.0, 0.5, 0.4743], ["Ga", 0.1667, 0.8333, 0.4743], ["Ga", 0.0, 0.0, 0.4743], ["Ga", 0.1667, 0.3333, 0.4743], ["Ga", 0.3333, 0.6667, 0.4743], ["Ga", 0.3333, 0.1667, 0.4743], ["Ga", 0.5, 0.5, 0.4743], ["Ga", 0.6667, 0.8333, 0.4743], ["Ga", 0.5, 0.0, 0.4743], ["Ga", 0.6667, 0.3333, 0.4743], ["Ga", 0.8333, 0.6667, 0.4743], ["Ga", 0.8333, 0.1667, 0.4743], ["N", 0.1667, 0.6667, 0.461], ["N", 0.3333, 1.0, 0.461], ["N", 0.1667, 0.1667, 0.461], ["N", 0.3333, 0.5, 0.461], ["N", 0.5, 0.8333, 0.461], ["N", 0.5, 0.3333, 0.461], ["N", 0.6667, 0.6667, 0.461], ["N", 0.8333, 1.0, 0.461], ["N", 0.6667, 0.1667, 0.461], ["N", 0.8333, 0.5, 0.461], ["N", 0.0, 0.8333, 0.461], ["N", 1.0, 0.3333, 0.461], ["Ga", 0.1667, 0.6667, 0.4204], ["Ga", 0.3333, 1.0, 0.4204], ["Ga", 0.1667, 0.1667, 0.4204], ["Ga", 0.3333, 0.5, 0.4204], ["Ga", 0.5, 0.8333, 0.4204], ["Ga", 0.5, 0.3333, 0.4204], ["Ga", 0.6667, 0.6667, 0.4204], ["Ga", 0.8333, 1.0, 0.4204], ["Ga", 0.6667, 0.1667, 0.4204], ["Ga", 0.8333, 0.5, 0.4204], ["Ga", 0.0, 0.8333, 0.4204], ["Ga", 1.0, 0.3333, 0.4204], ["N", 0.0, 0.5, 0.4072], ["N", 0.1667, 0.8333, 0.4072], ["N", 0.0, 0.0, 0.4072], ["N", 0.1667, 0.3333, 0.4072], ["N", 0.3333, 0.6667, 0.4072], ["N", 0.3333, 0.1667, 0.4072], ["N", 0.5, 0.5, 0.4072], ["N", 0.6667, 0.8333, 0.4072], ["N", 0.5, 0.0, 0.4072], ["N", 0.6667, 0.3333, 0.4072], ["N", 0.8333, 0.6667, 0.4072], ["N", 0.8333, 0.1667, 0.4072], ["Ga", 0.0, 0.5, 0.3666], ["Ga", 0.1667, 0.8333, 0.3666], ["Ga", 0.0, 0.0, 0.3666], ["Ga", 0.1667, 0.3333, 0.3666], ["Ga", 0.3333, 0.6667, 0.3666], ["Ga", 0.3333, 0.1667, 0.3666], ["Ga", 0.5, 0.5, 0.3666], ["Ga", 0.6667, 0.8333, 0.3666], ["Ga", 0.5, 0.0, 0.3666], ["Ga", 0.6667, 0.3333, 0.3666], ["Ga", 0.8333, 0.6667, 0.3666], ["Ga", 0.8333, 0.1667, 0.3666], ["N", 0.1667, 0.6667, 0.3533], ["N", 0.3333, 1.0, 0.3533], ["N", 0.1667, 0.1667, 0.3533], ["N", 0.3333, 0.5, 0.3533], ["N", 0.5, 0.8333, 0.3533], ["N", 0.5, 0.3333, 0.3533], ["N", 0.6667, 0.6667, 0.3533], ["N", 0.8333, 1.0, 0.3533], ["N", 0.6667, 0.1667, 0.3533], ["N", 0.8333, 0.5, 0.3533], ["N", 0.0, 0.8333, 0.3533], ["N", 1.0, 0.3333, 0.3533], ["H", 0.3333, 1.0, 0.3321], ["H", 0.1667, 0.1667, 0.3321], ["H", 0.3333, 0.5, 0.3321], ["H", 0.5, 0.8333, 0.3321], ["H", 0.6667, 0.6667, 0.3321], ["H", 0.6667, 0.1667, 0.3321], ["H", 0.8333, 0.5, 0.3321], ["H", 0.0, 0.8333, 0.3321], ["H", 1.0, 0.3333, 0.3321], ["Ga", 0.009, 0.5136, 0.0006], ["Ga", 0.1722, 0.8437, 0.9978], ["Ga", 0.0002, 0.0065, 0.0071], ["Ga", 0.1707, 0.3423, 0.9983], ["Ga", 0.3375, 0.6738, 0.007], ["Ga", 0.3399, 0.1768, 0.9986], ["Ga", 0.5134, 0.5156, 0.0005], ["Ga", 0.676, 0.8441, 0.0017], ["Ga", 0.5144, 0.009, 0.997], ["Ga", 0.6694, 0.3368, 0.9967], ["Ga", 0.8384, 0.6734, 0.0003], ["Ga", 0.8415, 0.1795, 0.9987], ["N", 0.1748, 0.6818, 0.0145], ["N", 0.3434, 0.0086, 0.0108], ["N", 0.1701, 0.1746, 0.0131], ["N", 0.3403, 0.5063, 0.0132], ["N", 0.5054, 0.8395, 0.0139], ["N", 0.5059, 0.3436, 0.0122], ["N", 0.6757, 0.6766, 0.0149], ["N", 0.8381, 0.0118, 0.0157], ["N", 0.6723, 0.1756, 0.013], ["N", 0.8355, 0.5049, 0.0122], ["N", 0.0047, 0.8398, 0.0137], ["N", 0.0084, 0.3453, 0.0133], ["Ga", 0.166, 0.6683, 0.0548], ["Ga", 0.3355, 0.0011, 0.0523], ["Ga", 0.169, 0.1694, 0.0542], ["Ga", 0.3341, 0.499, 0.0543], ["Ga", 0.5021, 0.8362, 0.0546], ["Ga", 0.5019, 0.3346, 0.053], ["Ga", 0.6679, 0.6677, 0.0545], ["Ga", 0.8328, 0.0019, 0.0553], ["Ga", 0.6674, 0.1682, 0.053], ["Ga", 0.8323, 0.4991, 0.0531], ["Ga", 0.0004, 0.8324, 0.0545], ["Ga", 0.0004, 0.3339, 0.0534], ["N", 0.0, 0.5, 0.0672], ["N", 0.1667, 0.8333, 0.0672], ["N", 0.0, 0.0, 0.0672], ["N", 0.1667, 0.3333, 0.0672], ["N", 0.3333, 0.6667, 0.0672], ["N", 0.3333, 0.1667, 0.0672], ["N", 0.5, 0.5, 0.0672], ["N", 0.6667, 0.8333, 0.0672], ["N", 0.5, 0.0, 0.0672], ["N", 0.6667, 0.3333, 0.0672], ["N", 0.8333, 0.6667, 0.0672], ["N", 0.8333, 0.1667, 0.0672], ["Ga", 0.0, 0.5, 0.1078], ["Ga", 0.1667, 0.8333, 0.1078], ["Ga", 0.0, 0.0, 0.1078], ["Ga", 0.1667, 0.3333, 0.1078], ["Ga", 0.3333, 0.6667, 0.1078], ["Ga", 0.3333, 0.1667, 0.1078], ["Ga", 0.5, 0.5, 0.1078], ["Ga", 0.6667, 0.8333, 0.1078], ["Ga", 0.5, 0.0, 0.1078], ["Ga", 0.6667, 0.3333, 0.1078], ["Ga", 0.8333, 0.6667, 0.1078], ["Ga", 0.8333, 0.1667, 0.1078], ["N", 0.1667, 0.6667, 0.121], ["N", 0.3333, 1.0, 0.121], ["N", 0.1667, 0.1667, 0.121], ["N", 0.3333, 0.5, 0.121], ["N", 0.5, 0.8333, 0.121], ["N", 0.5, 0.3333, 0.121], ["N", 0.6667, 0.6667, 0.121], ["N", 0.8333, 1.0, 0.121], ["N", 0.6667, 0.1667, 0.121], ["N", 0.8333, 0.5, 0.121], ["N", 0.0, 0.8333, 0.121], ["N", 1.0, 0.3333, 0.121], ["Ga", 0.1667, 0.6667, 0.1616], ["Ga", 0.3333, 1.0, 0.1616], ["Ga", 0.1667, 0.1667, 0.1616], ["Ga", 0.3333, 0.5, 0.1616], ["Ga", 0.5, 0.8333, 0.1616], ["Ga", 0.5, 0.3333, 0.1616], ["Ga", 0.6667, 0.6667, 0.1616], ["Ga", 0.8333, 1.0, 0.1616], ["Ga", 0.6667, 0.1667, 0.1616], ["Ga", 0.8333, 0.5, 0.1616], ["Ga", 0.0, 0.8333, 0.1616], ["Ga", 1.0, 0.3333, 0.1616], ["N", 0.0, 0.5, 0.1749], ["N", 0.1667, 0.8333, 0.1749], ["N", 0.0, 0.0, 0.1749], ["N", 0.1667, 0.3333, 0.1749], ["N", 0.3333, 0.6667, 0.1749], ["N", 0.3333, 0.1667, 0.1749], ["N", 0.5, 0.5, 0.1749], ["N", 0.6667, 0.8333, 0.1749], ["N", 0.5, 0.0, 0.1749], ["N", 0.6667, 0.3333, 0.1749], ["N", 0.8333, 0.6667, 0.1749], ["N", 0.8333, 0.1667, 0.1749], ["Ga", 0.0, 0.5, 0.2155], ["Ga", 0.1667, 0.8333, 0.2155], ["Ga", 0.0, 0.0, 0.2155], ["Ga", 0.1667, 0.3333, 0.2155], ["Ga", 0.3333, 0.6667, 0.2155], ["Ga", 0.3333, 0.1667, 0.2155], ["Ga", 0.5, 0.5, 0.2155], ["Ga", 0.6667, 0.8333, 0.2155], ["Ga", 0.5, 0.0, 0.2155], ["Ga", 0.6667, 0.3333, 0.2155], ["Ga", 0.8333, 0.6667, 0.2155], ["Ga", 0.8333, 0.1667, 0.2155], ["N", 0.1667, 0.6667, 0.2288], ["N", 0.3333, 1.0, 0.2288], ["N", 0.1667, 0.1667, 0.2288], ["N", 0.3333, 0.5, 0.2288], ["N", 0.5, 0.8333, 0.2288], ["N", 0.5, 0.3333, 0.2288], ["N", 0.6667, 0.6667, 0.2288], ["N", 0.8333, 1.0, 0.2288], ["N", 0.6667, 0.1667, 0.2288], ["N", 0.8333, 0.5, 0.2288], ["N", 0.0, 0.8333, 0.2288], ["N", 1.0, 0.3333, 0.2288], ["H", 0.3333, 1.0, 0.25], ["H", 0.1667, 0.1667, 0.25], ["H", 0.3333, 0.5, 0.25], ["H", 0.5, 0.8333, 0.25], ["H", 0.6667, 0.6667, 0.25], ["H", 0.6667, 0.1667, 0.25], ["H", 0.8333, 0.5, 0.25], ["H", 0.0, 0.8333, 0.25], ["H", 1.0, 0.3333, 0.25], ["N", 0.9182, 0.7713, 0.7869], ["O", 0.3891, 0.0263, 0.9165], ["O", 0.1547, 0.7077, 0.8504], ["Si", 0.0746, 0.631, 0.756], ["Y", 0.0114, 0.375, 0.9389], ["Si", 0.7543, 0.8807, 0.8981], ["Si", 0.1158, 0.5863, 0.8757], ["O", 0.4364, 0.2028, 0.8749], ["O", 0.1526, 0.7704, 0.7765], ["O", 0.001, 0.068, 0.6635], ["Y", 0.5729, 0.7895, 0.792], ["Si", 0.9866, 0.6539, 0.8449], ["O", 0.9355, 0.0832, 0.7619], ["Si", 0.5334, 0.2981, 0.7931], ["N", 0.3827, 0.3522, 0.6091], ["O", 0.3693, 0.7148, 0.6192], ["O", 0.6913, 0.8509, 0.755], ["Si", 0.3215, 0.9846, 0.6336], ["Si", 0.2806, 0.3039, 0.6983], ["N", 0.1178, 0.2309, 0.6217], ["N", 0.2876, 0.3217, 0.8484], ["O", 0.6995, 0.7276, 0.8218], ["N", 0.4539, 0.0649, 0.7235], ["N", 0.7287, 0.0011, 0.9145], ["N", 0.5905, 0.9545, 0.8218], ["Si", 0.2838, 0.4693, 0.8439], ["O", 0.5464, 0.5706, 0.962], ["O", 0.2168, 0.4771, 0.8135], ["O", 0.8232, 0.683, 0.9616], ["N", 0.4103, 0.6074, 0.77], ["O", 0.3104, 0.2661, 0.6661], ["O", 0.445, 0.6139, 0.8395], ["Si", 0.8097, 0.7756, 0.6329], ["N", 0.8256, 0.1217, 0.6269], ["Si", 0.5481, 0.9983, 0.7384], ["Si", 0.8098, 0.2281, 0.6539], ["O", 0.3199, 0.1971, 0.9619], ["O", 0.071, 0.8686, 0.8996], ["O", 0.7599, 0.1072, 0.8643], ["Y", 0.5144, 0.2119, 0.6822], ["N", 0.1654, 0.0687, 0.8556], ["O", 0.6776, 0.7952, 0.6208], ["Si", 0.8383, 0.5814, 0.7886], ["Si", 0.6922, 0.3503, 0.9277], ["O", 0.1153, 0.6823, 0.7251], ["Si", 0.256, 0.5327, 0.7828], ["N", 0.7146, 0.8622, 0.9638], ["O", 0.6472, 0.1305, 0.6638], ["O", 0.0499, 0.5578, 0.9647], ["Si", 0.6024, 0.5627, 0.9002], ["Y", 0.22, 0.0271, 0.9316], ["Si", 0.714, 0.0105, 0.9506], ["O", 0.1035, 0.2019, 0.8054], ["O", 0.6431, 0.3425, 0.616], ["O", 0.2085, 0.001, 0.7523], ["O", 0.6164, 0.8274, 0.6808], ["Y", 0.5795, 0.9071, 0.6436], ["N", 0.8515, 0.1682, 0.9606], ["O", 0.8237, 0.1636, 0.7979], ["O", 0.1265, 0.5225, 0.7664], ["Si", 0.2736, 0.2493, 0.6327], ["Y", 0.0069, 0.6742, 0.9325], ["O", 0.6333, 0.3127, 0.9593], ["O", 0.1411, 0.8535, 0.9611], ["Si", 0.6971, 0.7129, 0.9512], ["O", 0.3427, 0.9994, 0.6666], ["O", 0.6981, 0.692, 0.7128], ["O", 0.9072, 0.564, 0.8172], ["Si", 0.613, 0.9746, 0.8555], ["O", 0.2544, 0.7141, 0.6654], ["Si", 0.8784, 0.824, 0.8174], ["O", 0.6654, 0.4671, 0.7905], ["Si", 0.9415, 0.1135, 0.7953], ["Si", 0.7546, 0.8211, 0.6924], ["Si", 0.6508, 0.0929, 0.8003], ["O", 0.7156, 0.076, 0.7318], ["O", 0.5643, 0.9902, 0.9619], ["O", 0.6145, 0.4375, 0.9153], ["O", 0.8303, 0.7992, 0.6654], ["O", 0.6516, 0.591, 0.8676], ["O", 0.193, 0.5003, 0.866], ["Si", 0.291, 0.2133, 0.8737], ["Si", 0.2206, 0.6846, 0.6332], ["O", 0.9397, 0.9383, 0.6185], ["Y", 0.4998, 0.6566, 0.7252], ["O", 0.3439, 0.216, 0.7151], ["O", 0.1383, 0.6108, 0.9083], ["O", 0.849, 0.3871, 0.6458], ["O", 0.8561, 0.4537, 0.9278], ["Si", 0.9676, 0.0951, 0.6324], ["O", 0.0923, 0.5508, 0.6195], ["N", 0.9534, 0.7921, 0.8457], ["O", 0.5563, 0.9992, 0.7728], ["O", 0.3872, 0.2439, 0.8099], ["O", 0.1941, 0.3789, 0.9609], ["O", 0.4428, 0.5217, 0.9018], ["O", 0.4935, 0.9882, 0.8716], ["O", 0.8809, 0.9708, 0.8138], ["O", 0.2006, 0.8266, 0.6217], ["Si", 0.7409, 0.4527, 0.6393], ["O", 0.4718, 0.2479, 0.7618], ["O", 0.6142, 0.2168, 0.8041], ["O", 0.9453, 0.5395, 0.8702], ["N", 0.8111, 0.6277, 0.6235], ["O", 0.6509, 0.4197, 0.6674], ["O", 0.1165, 0.2308, 0.7059], ["O", 0.9064, 0.5475, 0.7621], ["Si", 0.0317, 0.9224, 0.8712], ["O", 0.3621, 0.464, 0.705], ["Si", 0.9691, 0.1293, 0.6911], ["Si", 0.1125, 0.8941, 0.7794], ["Si", 0.7817, 0.1626, 0.8967], ["Y", 0.363, 0.3839, 0.9375], ["O", 0.9412, 0.2742, 0.9005], ["Si", 0.2177, 0.1649, 0.8228], ["Y", 0.2856, 0.8349, 0.7024], ["O", 0.9061, 0.2265, 0.6797], ["O", 0.9008, 0.9455, 0.8815], ["O", 0.4569, 0.8365, 0.7269], ["O", 0.6361, 0.8296, 0.8682], ["O", 0.466, 0.0056, 0.6194], ["N", 0.6598, 0.2152, 0.9047], ["O", 0.2488, 0.2162, 0.906], ["Si", 0.8043, 0.9965, 0.7406], ["Si", 0.6031, 0.6817, 0.8501], ["N", 0.7088, 0.7257, 0.9154], ["Si", 0.3628, 0.1275, 0.7411], ["Si", 0.4921, 0.1089, 0.8919], ["O", 0.272, 0.0943, 0.6235], ["N", 0.8661, 0.9799, 0.7093], ["O", 0.1586, 0.0047, 0.8041]]}, "structure_after_r2scan": {"lattice_angstrom": [[9.567, 5.524, 0.0], [-9.567, 5.524, 0.0], [0.0, 0.0, 48.202]], "sites_fractional": [["Ga", 0.0117, 0.4999, 0.5832], ["Ga", 0.1663, 0.8303, 0.5797], ["Ga", 0.9971, 0.9897, 0.5798], ["Ga", 0.1707, 0.3212, 0.5858], ["Ga", 0.3379, 0.6672, 0.5809], ["Ga", 0.3379, 0.1833, 0.5818], ["Ga", 0.4863, 0.4803, 0.5827], ["Ga", 0.6664, 0.822, 0.5815], ["Ga", 0.4944, 0.0007, 0.5806], ["Ga", 0.6656, 0.3299, 0.5797], ["Ga", 0.8254, 0.6456, 0.5841], ["Ga", 0.8301, 0.1598, 0.5854], ["N", 0.1719, 0.6687, 0.5677], ["N", 0.3296, 0.003, 0.5687], ["N", 0.1615, 0.1555, 0.5674], ["N", 0.3277, 0.4989, 0.5685], ["N", 0.5057, 0.8364, 0.5694], ["N", 0.5051, 0.3305, 0.565], ["N", 0.6606, 0.6526, 0.5697], ["N", 0.8305, 0.9944, 0.5693], ["N", 0.6677, 0.1613, 0.5697], ["N", 0.8414, 0.4937, 0.5691], ["N", 0.9932, 0.8197, 0.5698], ["N", 1.0, 0.3264, 0.5715], ["Ga", 0.1671, 0.6662, 0.5277], ["Ga", 0.3329, 0.0017, 0.5281], ["Ga", 0.1668, 0.1665, 0.5279], ["Ga", 0.3321, 0.4991, 0.5285], ["Ga", 0.5009, 0.8336, 0.5282], ["Ga", 0.5001, 0.3332, 0.5265], ["Ga", 0.6652, 0.6633, 0.5288], ["Ga", 0.8328, 0.0004, 0.5285], ["Ga", 0.6678, 0.1664, 0.5285], ["Ga", 0.8351, 0.4998, 0.5285], ["Ga", 0.9986, 0.8311, 0.5283], ["Ga", 0.0005, 0.3321, 0.53], ["N", 0.0, 0.5, 0.5149], ["N", 0.1667, 0.8333, 0.5149], ["N", 0.0, 0.0, 0.5149], ["N", 0.1667, 0.3333, 0.5149], ["N", 0.3333, 0.6667, 0.5149], ["N", 0.3333, 0.1667, 0.5149], ["N", 0.5, 0.5, 0.5149], ["N", 0.6667, 0.8333, 0.5149], ["N", 0.5, 0.0, 0.5149], ["N", 0.6667, 0.3333, 0.5149], ["N", 0.8333, 0.6667, 0.5149], ["N", 0.8333, 0.1667, 0.5149], ["Ga", 0.0, 0.5, 0.4743], ["Ga", 0.1667, 0.8333, 0.4743], ["Ga", 0.0, 0.0, 0.4743], ["Ga", 0.1667, 0.3333, 0.4743], ["Ga", 0.3333, 0.6667, 0.4743], ["Ga", 0.3333, 0.1667, 0.4743], ["Ga", 0.5, 0.5, 0.4743], ["Ga", 0.6667, 0.8333, 0.4743], ["Ga", 0.5, 0.0, 0.4743], ["Ga", 0.6667, 0.3333, 0.4743], ["Ga", 0.8333, 0.6667, 0.4743], ["Ga", 0.8333, 0.1667, 0.4743], ["N", 0.1667, 0.6667, 0.461], ["N", 0.3333, 1.0, 0.461], ["N", 0.1667, 0.1667, 0.461], ["N", 0.3333, 0.5, 0.461], ["N", 0.5, 0.8333, 0.461], ["N", 0.5, 0.3333, 0.461], ["N", 0.6667, 0.6667, 0.461], ["N", 0.8333, 1.0, 0.461], ["N", 0.6667, 0.1667, 0.461], ["N", 0.8333, 0.5, 0.461], ["N", 0.0, 0.8333, 0.461], ["N", 1.0, 0.3333, 0.461], ["Ga", 0.1667, 0.6667, 0.4204], ["Ga", 0.3333, 1.0, 0.4204], ["Ga", 0.1667, 0.1667, 0.4204], ["Ga", 0.3333, 0.5, 0.4204], ["Ga", 0.5, 0.8333, 0.4204], ["Ga", 0.5, 0.3333, 0.4204], ["Ga", 0.6667, 0.6667, 0.4204], ["Ga", 0.8333, 1.0, 0.4204], ["Ga", 0.6667, 0.1667, 0.4204], ["Ga", 0.8333, 0.5, 0.4204], ["Ga", 0.0, 0.8333, 0.4204], ["Ga", 1.0, 0.3333, 0.4204], ["N", 0.0, 0.5, 0.4072], ["N", 0.1667, 0.8333, 0.4072], ["N", 0.0, 0.0, 0.4072], ["N", 0.1667, 0.3333, 0.4072], ["N", 0.3333, 0.6667, 0.4072], ["N", 0.3333, 0.1667, 0.4072], ["N", 0.5, 0.5, 0.4072], ["N", 0.6667, 0.8333, 0.4072], ["N", 0.5, 0.0, 0.4072], ["N", 0.6667, 0.3333, 0.4072], ["N", 0.8333, 0.6667, 0.4072], ["N", 0.8333, 0.1667, 0.4072], ["Ga", 0.0, 0.5, 0.3666], ["Ga", 0.1667, 0.8333, 0.3666], ["Ga", 0.0, 0.0, 0.3666], ["Ga", 0.1667, 0.3333, 0.3666], ["Ga", 0.3333, 0.6667, 0.3666], ["Ga", 0.3333, 0.1667, 0.3666], ["Ga", 0.5, 0.5, 0.3666], ["Ga", 0.6667, 0.8333, 0.3666], ["Ga", 0.5, 0.0, 0.3666], ["Ga", 0.6667, 0.3333, 0.3666], ["Ga", 0.8333, 0.6667, 0.3666], ["Ga", 0.8333, 0.1667, 0.3666], ["N", 0.1667, 0.6667, 0.3533], ["N", 0.3333, 1.0, 0.3533], ["N", 0.1667, 0.1667, 0.3533], ["N", 0.3333, 0.5, 0.3533], ["N", 0.5, 0.8333, 0.3533], ["N", 0.5, 0.3333, 0.3533], ["N", 0.6667, 0.6667, 0.3533], ["N", 0.8333, 1.0, 0.3533], ["N", 0.6667, 0.1667, 0.3533], ["N", 0.8333, 0.5, 0.3533], ["N", 0.0, 0.8333, 0.3533], ["N", 1.0, 0.3333, 0.3533], ["H", 0.3333, 1.0, 0.3321], ["H", 0.1667, 0.1667, 0.3321], ["H", 0.3333, 0.5, 0.3321], ["H", 0.5, 0.8333, 0.3321], ["H", 0.6667, 0.6667, 0.3321], ["H", 0.6667, 0.1667, 0.3321], ["H", 0.8333, 0.5, 0.3321], ["H", 0.0, 0.8333, 0.3321], ["H", 1.0, 0.3333, 0.3321], ["Ga", 0.0033, 0.5085, 0.0001], ["Ga", 0.166, 0.8393, 0.9976], ["Ga", 0.997, 0.0041, 0.0068], ["Ga", 0.1649, 0.3387, 0.9983], ["Ga", 0.3339, 0.6713, 0.0064], ["Ga", 0.3339, 0.172, 0.9985], ["Ga", 0.5076, 0.5116, 0.0006], ["Ga", 0.6715, 0.8402, 0.0018], ["Ga", 0.5093, 0.0057, 0.9973], ["Ga", 0.663, 0.3327, 0.9968], ["Ga", 0.8328, 0.67, 0.9999], ["Ga", 0.836, 0.1747, 0.9981], ["N", 0.17, 0.6774, 0.014], ["N", 0.3379, 0.0044, 0.0108], ["N", 0.1662, 0.1724, 0.0134], ["N", 0.3353, 0.5033, 0.0131], ["N", 0.5018, 0.8367, 0.0141], ["N", 0.5002, 0.3397, 0.0122], ["N", 0.6707, 0.6728, 0.0149], ["N", 0.8341, 0.0081, 0.0154], ["N", 0.6679, 0.1728, 0.013], ["N", 0.8306, 0.5017, 0.012], ["N", 0.9993, 0.8363, 0.0137], ["N", 0.0026, 0.3408, 0.0132], ["Ga", 0.1655, 0.668, 0.0544], ["Ga", 0.3348, 0.0005, 0.0522], ["Ga", 0.1683, 0.1691, 0.0541], ["Ga", 0.3335, 0.4988, 0.0541], ["Ga", 0.5014, 0.8356, 0.0544], ["Ga", 0.501, 0.334, 0.0529], ["Ga", 0.6675, 0.6673, 0.0544], ["Ga", 0.8324, 0.0017, 0.055], ["Ga", 0.667, 0.1679, 0.0529], ["Ga", 0.8316, 0.4988, 0.0529], ["Ga", 0.9997, 0.832, 0.0543], ["Ga", 0.9997, 0.3334, 0.0532], ["N", 0.0, 0.5, 0.0672], ["N", 0.1667, 0.8333, 0.0672], ["N", 0.0, 0.0, 0.0672], ["N", 0.1667, 0.3333, 0.0672], ["N", 0.3333, 0.6667, 0.0672], ["N", 0.3333, 0.1667, 0.0672], ["N", 0.5, 0.5, 0.0672], ["N", 0.6667, 0.8333, 0.0672], ["N", 0.5, 0.0, 0.0672], ["N", 0.6667, 0.3333, 0.0672], ["N", 0.8333, 0.6667, 0.0672], ["N", 0.8333, 0.1667, 0.0672], ["Ga", 0.0, 0.5, 0.1078], ["Ga", 0.1667, 0.8333, 0.1078], ["Ga", 0.0, 0.0, 0.1078], ["Ga", 0.1667, 0.3333, 0.1078], ["Ga", 0.3333, 0.6667, 0.1078], ["Ga", 0.3333, 0.1667, 0.1078], ["Ga", 0.5, 0.5, 0.1078], ["Ga", 0.6667, 0.8333, 0.1078], ["Ga", 0.5, 0.0, 0.1078], ["Ga", 0.6667, 0.3333, 0.1078], ["Ga", 0.8333, 0.6667, 0.1078], ["Ga", 0.8333, 0.1667, 0.1078], ["N", 0.1667, 0.6667, 0.121], ["N", 0.3333, 1.0, 0.121], ["N", 0.1667, 0.1667, 0.121], ["N", 0.3333, 0.5, 0.121], ["N", 0.5, 0.8333, 0.121], ["N", 0.5, 0.3333, 0.121], ["N", 0.6667, 0.6667, 0.121], ["N", 0.8333, 1.0, 0.121], ["N", 0.6667, 0.1667, 0.121], ["N", 0.8333, 0.5, 0.121], ["N", 0.0, 0.8333, 0.121], ["N", 1.0, 0.3333, 0.121], ["Ga", 0.1667, 0.6667, 0.1616], ["Ga", 0.3333, 1.0, 0.1616], ["Ga", 0.1667, 0.1667, 0.1616], ["Ga", 0.3333, 0.5, 0.1616], ["Ga", 0.5, 0.8333, 0.1616], ["Ga", 0.5, 0.3333, 0.1616], ["Ga", 0.6667, 0.6667, 0.1616], ["Ga", 0.8333, 1.0, 0.1616], ["Ga", 0.6667, 0.1667, 0.1616], ["Ga", 0.8333, 0.5, 0.1616], ["Ga", 0.0, 0.8333, 0.1616], ["Ga", 1.0, 0.3333, 0.1616], ["N", 0.0, 0.5, 0.1749], ["N", 0.1667, 0.8333, 0.1749], ["N", 0.0, 0.0, 0.1749], ["N", 0.1667, 0.3333, 0.1749], ["N", 0.3333, 0.6667, 0.1749], ["N", 0.3333, 0.1667, 0.1749], ["N", 0.5, 0.5, 0.1749], ["N", 0.6667, 0.8333, 0.1749], ["N", 0.5, 0.0, 0.1749], ["N", 0.6667, 0.3333, 0.1749], ["N", 0.8333, 0.6667, 0.1749], ["N", 0.8333, 0.1667, 0.1749], ["Ga", 0.0, 0.5, 0.2155], ["Ga", 0.1667, 0.8333, 0.2155], ["Ga", 0.0, 0.0, 0.2155], ["Ga", 0.1667, 0.3333, 0.2155], ["Ga", 0.3333, 0.6667, 0.2155], ["Ga", 0.3333, 0.1667, 0.2155], ["Ga", 0.5, 0.5, 0.2155], ["Ga", 0.6667, 0.8333, 0.2155], ["Ga", 0.5, 0.0, 0.2155], ["Ga", 0.6667, 0.3333, 0.2155], ["Ga", 0.8333, 0.6667, 0.2155], ["Ga", 0.8333, 0.1667, 0.2155], ["N", 0.1667, 0.6667, 0.2288], ["N", 0.3333, 1.0, 0.2288], ["N", 0.1667, 0.1667, 0.2288], ["N", 0.3333, 0.5, 0.2288], ["N", 0.5, 0.8333, 0.2288], ["N", 0.5, 0.3333, 0.2288], ["N", 0.6667, 0.6667, 0.2288], ["N", 0.8333, 1.0, 0.2288], ["N", 0.6667, 0.1667, 0.2288], ["N", 0.8333, 0.5, 0.2288], ["N", 0.0, 0.8333, 0.2288], ["N", 1.0, 0.3333, 0.2288], ["H", 0.3333, 1.0, 0.25], ["H", 0.1667, 0.1667, 0.25], ["H", 0.3333, 0.5, 0.25], ["H", 0.5, 0.8333, 0.25], ["H", 0.6667, 0.6667, 0.25], ["H", 0.6667, 0.1667, 0.25], ["H", 0.8333, 0.5, 0.25], ["H", 0.0, 0.8333, 0.25], ["H", 1.0, 0.3333, 0.25], ["N", 0.8843, 0.7511, 0.7868], ["O", 0.361, 0.0146, 0.9179], ["O", 0.1218, 0.687, 0.8494], ["Si", 0.0442, 0.6135, 0.7562], ["Y", 0.9968, 0.3644, 0.9374], ["Si", 0.7281, 0.8648, 0.8976], ["Si", 0.083, 0.566, 0.8746], ["O", 0.4082, 0.1857, 0.8755], ["O", 0.1197, 0.7529, 0.7766], ["O", 0.9821, 0.0591, 0.6642], ["Y", 0.5459, 0.7756, 0.7923], ["Si", 0.9535, 0.6336, 0.8443], ["O", 0.9043, 0.0698, 0.7625], ["Si", 0.4983, 0.2794, 0.7931], ["N", 0.3669, 0.3513, 0.609], ["O", 0.3559, 0.7083, 0.6193], ["O", 0.662, 0.8356, 0.7546], ["Si", 0.3135, 0.9806, 0.6335], ["Si", 0.2575, 0.289, 0.6984], ["N", 0.1019, 0.2156, 0.6208], ["N", 0.2563, 0.3019, 0.8487], ["O", 0.666, 0.7057, 0.8222], ["N", 0.4262, 0.0492, 0.7246], ["N", 0.7069, 0.9869, 0.9144], ["N", 0.5523, 0.9342, 0.8227], ["Si", 0.2522, 0.4486, 0.8437], ["O", 0.5324, 0.5608, 0.9622], ["O", 0.1893, 0.4562, 0.8129], ["O", 0.8083, 0.6727, 0.9614], ["N", 0.386, 0.5915, 0.7701], ["O", 0.2882, 0.2555, 0.666], ["O", 0.4126, 0.5947, 0.8404], ["Si", 0.7947, 0.7675, 0.6336], ["N", 0.812, 0.1149, 0.627], ["Si", 0.5178, 0.9791, 0.7389], ["Si", 0.7917, 0.2177, 0.6541], ["O", 0.2996, 0.181, 0.9622], ["O", 0.0412, 0.8506, 0.8998], ["O", 0.7272, 0.0888, 0.8643], ["Y", 0.4984, 0.2013, 0.684], ["N", 0.1377, 0.0491, 0.856], ["O", 0.6636, 0.7884, 0.6212], ["Si", 0.8052, 0.5617, 0.7882], ["Si", 0.671, 0.3366, 0.928], ["O", 0.0869, 0.6637, 0.7251], ["Si", 0.2306, 0.5177, 0.7826], ["N", 0.7042, 0.8537, 0.9636], ["O", 0.6292, 0.1205, 0.664], ["O", 0.0363, 0.5452, 0.964], ["Si", 0.5784, 0.5473, 0.9005], ["Y", 0.1888, 0.0126, 0.9319], ["Si", 0.7006, 0.0003, 0.9504], ["O", 0.0666, 0.1803, 0.8071], ["O", 0.6281, 0.3367, 0.6157], ["O", 0.1748, 0.9821, 0.7521], ["O", 0.5968, 0.8153, 0.6812], ["Y", 0.5607, 0.895, 0.6447], ["N", 0.8406, 0.1579, 0.9601], ["O", 0.7876, 0.1429, 0.7989], ["O", 0.0997, 0.5086, 0.7668], ["Si", 0.2602, 0.2426, 0.6326], ["Y", 0.988, 0.6606, 0.9323], ["O", 0.6158, 0.3013, 0.96], ["O", 0.1221, 0.8404, 0.9613], ["Si", 0.6817, 0.7022, 0.951], ["O", 0.33, 0.9928, 0.6665], ["O", 0.677, 0.679, 0.7132], ["O", 0.8721, 0.5429, 0.8169], ["Si", 0.5793, 0.9557, 0.8563], ["O", 0.2376, 0.707, 0.6654], ["Si", 0.8446, 0.8033, 0.8174], ["O", 0.6322, 0.4476, 0.79], ["Si", 0.9067, 0.0947, 0.7962], ["Si", 0.7339, 0.809, 0.6931], ["Si", 0.6151, 0.0727, 0.8011], ["O", 0.6851, 0.0598, 0.7319], ["O", 0.5529, 0.9828, 0.9622], ["O", 0.5913, 0.423, 0.916], ["O", 0.8129, 0.7906, 0.6662], ["O", 0.6225, 0.5726, 0.8677], ["O", 0.1574, 0.4778, 0.865], ["Si", 0.2621, 0.1952, 0.8739], ["Si", 0.2071, 0.6792, 0.6332], ["O", 0.9252, 0.928, 0.6193], ["Y", 0.477, 0.6429, 0.7256], ["O", 0.3138, 0.1938, 0.7143], ["O", 0.1115, 0.5941, 0.9071], ["O", 0.8314, 0.3766, 0.6459], ["O", 0.8351, 0.44, 0.928], ["Si", 0.9518, 0.0854, 0.6329], ["O", 0.0776, 0.5466, 0.6195], ["N", 0.9225, 0.7729, 0.8455], ["O", 0.525, 0.9767, 0.7732], ["O", 0.3525, 0.2239, 0.8099], ["O", 0.1801, 0.37, 0.9609], ["O", 0.4191, 0.5065, 0.9025], ["O", 0.4625, 0.9685, 0.8736], ["O", 0.8406, 0.9469, 0.8132], ["O", 0.1915, 0.8234, 0.6215], ["Si", 0.7243, 0.4433, 0.6397], ["O", 0.4359, 0.2325, 0.7617], ["O", 0.5777, 0.196, 0.8036], ["O", 0.9128, 0.5196, 0.8698], ["N", 0.7967, 0.6198, 0.6242], ["O", 0.6317, 0.4069, 0.6674], ["O", 0.0944, 0.2212, 0.7066], ["O", 0.8756, 0.5288, 0.7618], ["Si", 0.0031, 0.903, 0.871], ["O", 0.344, 0.4486, 0.7054], ["Si", 0.9472, 0.1182, 0.6918], ["Si", 0.0765, 0.8743, 0.7795], ["Si", 0.7543, 0.1468, 0.8966], ["Y", 0.3465, 0.3686, 0.9378], ["O", 0.9134, 0.2597, 0.8998], ["Si", 0.1841, 0.1445, 0.8233], ["Y", 0.2546, 0.8206, 0.7029], ["O", 0.886, 0.2162, 0.6801], ["O", 0.8722, 0.9279, 0.8806], ["O", 0.4263, 0.819, 0.7265], ["O", 0.6055, 0.8109, 0.8687], ["O", 0.4567, 0.9999, 0.6193], ["N", 0.6331, 0.1995, 0.9052], ["O", 0.2219, 0.2017, 0.9063], ["Si", 0.7757, 0.9828, 0.7409], ["Si", 0.5709, 0.6619, 0.8505], ["N", 0.6852, 0.711, 0.9152], ["Si", 0.33, 0.1085, 0.7414], ["Si", 0.4636, 0.0933, 0.8929], ["O", 0.2686, 0.0928, 0.6228], ["N", 0.843, 0.9686, 0.7099], ["O", 0.1219, 0.9851, 0.804]]}, "definitions": "The barrier for holes is the channel's valence edge less the insulator's, and that for electrons is the insulator's conduction edge less the channel's. By our own rule, the glass's valence edge passes over one filled level for every 20 anions, which in oxides usually puts it 0.2 to 0.7 eV under the highest, and with nitrogen can put it further. Its conduction edge passes over up to as many empty levels that are spread over fewer than ten atoms.", "run_times": ["r²SCAN and HSE06 on the channel's crystal (4 atoms): 11 s on 16 vCPUs (Intel Xeon).", "melt, quench and vibrations of the glass with PET-MAD, 6 runs (109 atoms): 800 to 2,280 s each on 4 vCPUs (AMD EPYC, Intel Xeon).", "r²SCAN relaxation of the glass in the DFT code, 6 runs (109 atoms): 178 to 402 s each on 16 vCPUs (AMD EPYC).", "levels of the glass in the DFT code, once with HSE06 and twice with dielectric-dependent PBE0, 6 runs (109 atoms): 219 to 388 s each on 16 vCPUs (AMD EPYC, Intel Xeon).", "melt and quench of the insulator on the channel with PET-MAD, 10 runs (299 atoms): 759 to 1,941 s each on 16 vCPUs (AMD EPYC, Intel Xeon).", "r²SCAN relaxation of the stack in the DFT code, 10 runs (389 atoms): 534 to 835 s each on 16 vCPUs (AMD EPYC)."]}